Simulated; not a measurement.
{"formula": "K2LiPaS4", "space_group": "P2/m", "property": "orbital make-up of the electronic states", "method": {"name": "r²SCAN+rVV10, with Löwdin's projections of the states", "program": "our DFT code", "known_error": "In our tests on 61 crystals, our DFT code and VASP agreed within 0.05 eV on a centre and 1 point on a share nine times in ten, but another choice of orbitals often changes a share by 10 to 60% of itself, and typically moves a centre by 0.1 eV, or by 0.3 for an early metal's d and 0.7 for a metal's p."}, "notes": ["Our DFT code projects the states on free atoms' orbitals, made orthogonal by Löwdin's method, and our own script averages over energy, so counts and shares are approximate.", "A shell's centre is the mean energy of the middle 80% of its filled states, over all its element's atoms, and its marks are the means around their 10% and 90% points. Its count includes its share of the bonds, so a formally empty shell has one too.", "Energies are from the valence-band top, and states are counted down to −12 eV, or −17 for K 3p, Pa 6d and S 3p. A shell may have gaps between its marks, so its centre is a mean and needn't be a level. Weight in a distant band can pull a mark far out, and the centre too.", "In reality the 5f states of Pa are much changed by spin–orbit coupling and by correlation, which are left out, so their figures are only a rough guide.", "The shares of the highest filled and the lowest empty state are means over any states that are degenerate with them. Those within 0.3 eV can differ, since a flatter band nearby can outweigh that state.", "The rest of the states lies in shells that aren't named, such as most elements' outer s, or in no orbital, as between the atoms. Most metals' empty p shells aren't projected on, so their neighbours' counts and shares take in part of that weight.", "The d shell of Pa is wide enough to take in part of the neighbours' states, so its weight in the filled states can be too high.", "The remaining notes are on the crystal's structure and ground state.", "Few compounds of Pa have been made, so a missing competing phase is likelier than usual.", "The gap in r²SCAN+rVV10 is typically 20 to 30% too narrow, by our tests.", "With spin–orbit coupling a gap in r²SCAN+rVV10 is usually too narrow, so it needn't be nearer the real one than the gap without."], "structure": {"cell": {"a": 6.676, "b": 4.108, "c": 7.555, "beta": 107.44}, "sites": [["K", "1a", 0, 0, 0], ["K", "1e", 0.5, 0.5, 0], ["Li", "1f", 0, 0.5, 0.5], ["Pa", "1g", 0.5, 0, 0.5], ["S", "2m", 0.2544, 0, 0.7013], ["S", "2n", 0.2708, 0.5, 0.3021]], "relaxed_in": "r²SCAN+rVV10", "starting_structure": "a calculated one from the Alexandria database"}, "values": {"filled_shells": {"K 3p": {"electrons_per_atom": 6.0, "centre_eV": -12.86, "lower_mark_eV": -13.2, "upper_mark_eV": -12.3}, "Pa 6d": {"electrons_per_atom": 2.8, "centre_eV": null, "lower_mark_eV": null, "upper_mark_eV": -1.2}, "Pa 5f": {"electrons_per_atom": 1.7, "centre_eV": -0.94, "lower_mark_eV": -2.9, "upper_mark_eV": -0.3}, "S 3p": {"electrons_per_atom": 4.7, "centre_eV": -1.41, "lower_mark_eV": -2.7, "upper_mark_eV": -0.3}}, "shares_within_0.3_eV_of_the_valence_band_top_percent": {"S 3p": 90, "Pa 5f": 6, "Pa 6d": 1, "the rest": 3}, "shares_within_0.3_eV_of_the_conduction_band_bottom_percent": {"Pa 5f": 94, "Pa 6d": 2, "S 3p": 2, "the rest": 2}, "shares_of_the_highest_filled_state_percent": {"S 3p": 95, "Pa 5f": 1, "Pa 6d": 1, "the rest": 3}, "shares_of_the_lowest_empty_state_percent": {"Pa 5f": 95, "S 3p": 1, "the rest": 3}}, "ground_state": {"method": "r²SCAN+rVV10", "program": "our DFT code", "energy_above_hull_meV_per_atom": 29, "magnetic_order": "none"}, "notes_on_the_results": {"notes": ["Part of Pa 6d lies far down, among the s bands, which pull its lower mark down to −11.3 eV, and can pull its centre too, which comes out at −3.83 eV, so neither is given as a value.", "The highest energy at which K 3p holds most of the states is −12.42 eV, and the next band begins 0.35 eV above that."]}, "run_times": {"this_property": ["Our DFT code, r²SCAN+rVV10 single point with density of states (8 atoms, 96 k-points, 1,008-point k-mesh for the density of states): 16 s on 16 vCPUs (Intel Xeon)."]}}